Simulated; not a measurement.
{"formula": "U3O8", "space_group": "Cmmm", "property": "electric field gradients and quadrupole couplings", "method": {"name": "r²SCAN+U (U = 1 eV on uranium)", "program": "dft", "known_error": "In our tests on 74 crystals, none a known magnet or with a U, 83 quadrupole couplings lay typically 10% from the measured ones, but small ones can be far off, and in four salts with nearly degenerate d orbitals Fe's Mössbauer splittings were mostly 1.6 to 3 times too large."}, "notes": ["The gradients are for atoms at rest. Vzz is the tensor's principal value of largest size. A coupling is the size of eQVzz/h, for the isotope's tabulated quadrupole moment Q (Stone, IAEA, INDC(NDS)-0833, 2021). A site's number counts its element's sites in the structure's order.", "Spin–orbit coupling is left out, which can move the gradients at and beside U. In our tests it moved some heavy elements' by next to nothing, and Bi's in Bi₂Se₃ by over half.", "The gradients are those of the magnetic state, whose order, uneven filling of the orbitals or slight distortion can give a site a gradient or an asymmetry that the structure's symmetry forbids. Where it makes a site's atoms differ, the largest is given. An NQR line leaves out the hyperfine field of that order, which would split it.", "The remaining notes are on the crystal's structure and ground state.", "A real form can lie above another if it is made at high pressure or temperature. DFT can also misrank two forms, as r²SCAN puts rutile above anatase, and hcp Co above bcc.", "The ground state's moments on uranium are the spins alone, without the orbital moments that spin–orbit coupling brings. The real moments on uranium, and their order, may be quite different, or they may vanish.", "In our tests on UO₂, CeO₂ and CeF₃, the gap in r²SCAN+U was about 1 to 3 eV too narrow (against the measured gaps in Chen and Kaltsoyannis, J. Phys. Chem. C 126, 11426, 2022; Lukens et al., Chemical Science, 2023; and Itoh et al., Journal of Luminescence, 2009).", "With spin–orbit coupling a gap in r²SCAN+U is usually too narrow, so it needn't be nearer the real one than the gap without.", "r²SCAN+U can choose the wrong magnetic order, or give one to a crystal that really has none."], "caution": "Some of these results are doubtful; see the notes after them.", "structure": {"cell": {"a": 7.111, "b": 11.467, "c": 4.144}, "sites": [["U", "2a", 0, 0, 0], ["U", "4i", 0, 0.319, 0], ["O", "2b", 0.5, 0, 0], ["O", "2d", 0, 0, 0.5], ["O", "4j", 0, 0.3144, 0.5], ["O", "8p", 0.1814, 0.143, 0]], "relaxed_in": "r²SCAN+U (U = 1 eV on uranium)", "starting_structure": "a calculated one from the Materials Project"}, "values": {"sites": {"U1": {"Vzz_1e21_V_per_m2": null}, "U2": {"Vzz_1e21_V_per_m2": null}, "O1": {"Vzz_1e21_V_per_m2": 1.3, "asymmetry": 0.88, "Vzz_axis": "along b (towards a neighbouring U)", "isotope": "17O", "quadrupole_coupling_size_MHz": 0.802, "highest_NQR_line_MHz": 0.216}, "O2": {"Vzz_1e21_V_per_m2": 4.17, "asymmetry": 0.5, "Vzz_axis": "along c (towards a neighbouring U)", "isotope": "17O", "quadrupole_coupling_size_MHz": 2.58, "highest_NQR_line_MHz": 0.741}, "O3": {"Vzz_1e21_V_per_m2": 3.19, "asymmetry": 0.29, "Vzz_axis": "along c (towards a neighbouring U)", "isotope": "17O", "quadrupole_coupling_size_MHz": 1.97, "highest_NQR_line_MHz": 0.582}, "O4": {"Vzz_1e21_V_per_m2": -2.33, "asymmetry": 0.95, "Vzz_axis": "along c", "isotope": "17O", "quadrupole_coupling_size_MHz": 1.45, "highest_NQR_line_MHz": 0.386}}}, "ground_state": {"method": "r²SCAN+U", "program": "dft", "energy_above_hull_meV_per_atom": 6, "magnetic_order": "antiferromagnetic"}, "notes_on_the_results": {"notes": ["In 10²¹ V/m², Vzz comes out as +60.9 (asymmetry 0.81) at U1 and +14.1 (asymmetry 0.07) at U2. That isn't given as a value, since the f shell may be partly filled, and this calculation can't be relied on for which of its orbitals are filled.", "By Löwdin's projections, O2's p orbital along the axis of Vzz holds 1.45 electrons, and the two across it 1.61 each on average; O3's p orbital along the axis of Vzz holds 1.47 electrons, and the two across it 1.62 each on average; O4's p orbital along the axis of Vzz holds 1.64 electrons, and the two across it 1.55 each on average. These counts move charge from anions to cations, so they compare only between sites with like neighbours, and to about 0.03 electron. In our tests an imbalance of under 0.2 electron followed the gradient poorly.", "Where the asymmetry is near 1, Vzz's sign and axis say little.", "The remaining notes are on the crystal's structure and ground state.", "The crystal's relaxation began in space group Cmcm with 22 atoms in the primitive cell, and ended within 0.03 Å of the higher symmetry of space group Cmmm.", "The crystal lies 6 meV per atom above another structure of this formula, a measured one (COD 2107047) in space group Cmcm.", "The electrons with a U may settle in several states, and this is the lowest that a search found in this cell."]}, "run_times": {"this_property": ["r²SCAN+U single point with electric field gradients (22 atoms, 128 k-points, spin-polarised): 39 s on 16 vCPUs (AMD EPYC).", "r²SCAN+U single point (22 atoms, 128 k-points, spin-polarised): 35 s on 16 vCPUs (AMD EPYC).", "Together these used 20 vCPU-minutes."]}}